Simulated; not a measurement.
{"formula": "Ti6N", "space_group": "P-31m", "property": "surface energy and work function", "of": {"face": "(0 0 0 1)", "termination": "3 Ti, with N at 1.23 Å beneath it as cut"}, "method": {"name": "r²SCAN on a slab", "program": "dft", "known_error": "In our r²SCAN tests, work functions were 0.2 eV too low on average and up to 0.7 (37 faces of 16 crystals), and five elements' mean surface energies within 21% of measurement; compounds' are untested."}, "notes": ["The surface stress is rough: in our test on one face of a metal, it went from 0.8 to 1.9 N/m with the mesh and the thickness.", "The cut breaks 39.7 Ti–Ti (2.84 to 2.90 Å) bonds per nm², for the two new faces together.", "The slab is bare and stoichiometric. A learned potential (PET-OMat) chose its cut and starting positions, from which r²SCAN relaxed it. A reconstruction may have been missed, and no other thickness was tried."], "values": {"surface_energy_J_per_m2": 2.43, "work_function_eV": 4.57, "tensile_surface_stress_averaged_over_directions_N_per_m": 1.3, "outer_atoms_move_out_from_slab_middle_A": {"Ti": -0.05}}, "structure": {"cell": {"a": 5.114, "c": 4.752}, "sites": [["Ti", "6k", 0.3269, 0, 0.2587], ["N", "1a", 0, 0, 0]], "relaxed_in": "r²SCAN", "starting_structure": "a calculated one, made by putting other elements into a structure from the Materials Project or the Crystallography Open Database and relaxing it with the learned potential PET-OMat", "slab": {"atoms": 21, "thickness_A": 14.3, "surface_cell": {"a": 5.11, "b": 5.11, "gamma": 120.0}}}, "ground_state": {"method": "r²SCAN", "program": "dft", "energy_above_hull_meV_per_atom": 22, "magnetic_order": "none"}, "run_times": {"this_property": ["The learned potential PET-OMat, first guess at the structure, which DFT may not use (7 atoms): 9 s on 4 vCPUs (AMD EPYC).", "The learned potential PET-OMat, screening and relaxations of candidate slabs, 3 runs (at most 112 atoms): from 32 s (1 face) to 1.9 min (13 faces) on 16 vCPUs, summing to 3.1 min.", "r²SCAN relaxation in a fixed cell (35 atoms, 36 k-points, cell with vacuum, 5 steps): 34 s on 16 vCPUs (AMD EPYC).", "r²SCAN single point (35 atoms, 64 k-points, cell with vacuum): 38 s on 16 vCPUs (AMD EPYC).", "r²SCAN single point, 3 runs (7 atoms): from 12 s (1,694 k-points) to 52 s (1,980 k-points) on 4 vCPUs, summing to 1.8 min.", "r²SCAN relaxation in a fixed cell, 2 runs (64 k-points, cell with vacuum, 5 steps): 12 s (21 atoms) and 44 s (28 atoms) on 16 vCPUs (AMD EPYC).", "r²SCAN single point, 2 runs (cell with vacuum): 10 s (21 atoms, 121 k-points) and 46 s (28 atoms, 132 k-points) on 16 vCPUs (AMD EPYC).", "Together these used 1.8 vCPU-hours.", "These runs were for 3 cuts of its faces together."]}}